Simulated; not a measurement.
{"formula": "CaMg2F6", "space_group": "C2/m", "property": "electronic permittivity and Born charges", "method": {"name": "HSE06 perturbation theory, with the ions held, on the structure from r²SCAN", "program": "dft", "known_error": "In our tests of HSE06 on 19 crystals without moments, the electronic permittivity was typically 2% from the measured one, and at worst 35% too low."}, "notes": ["The indices and the reflectance, at normal incidence, hold well below the gap and above the vibrations, and the polarisability is by Clausius and Mossotti's relation. A single permittivity is a mean over directions, and the single index and the reflectance follow from the mean electronic permittivity. The principal indices are listed lowest first, and the birefringence is their spread.", "Tensors have x along a and y in the plane of a and b, and a Born tensor is that of the atom at its site's listed position, with a row for each direction of the field. An element's sites are numbered in the structure's order.", "The structure's stability wasn't tested in HSE06.", "The remaining notes are on the crystal's structure and ground state.", "The gap of a halide in r²SCAN is typically 25 to 35% too narrow, by our tests."], "values": {"electronic_permittivity": 1.89, "refractive_index": 1.37, "principal_refractive_indices": [1.364, 1.375, 1.381], "birefringence": 0.016, "reflectance_below_the_gap": 0.025, "electronic_polarisability_Å3_per_formula_unit": 6.39, "electronic_permittivity_tensor": [[1.86, 0, 0], [0, 1.91, 0], [0, 0, 1.89]], "born_charges_e": [{"site": "Ca", "mean": 2.3, "tensor": [[2.03, 0, -0.06], [0, 2.47, 0], [-0.03, 0, 2.4]]}, {"site": "Mg", "mean": 1.98, "tensor": [[2.02, 0, 0.04], [0, 1.95, 0], [0.01, 0, 1.95]]}, {"site": "F1", "mean": -1.04, "tensor": [[-1.17, 0, 0.14], [0, -0.74, 0], [0.14, 0, -1.22]]}, {"site": "F2", "mean": -1.01, "tensor": [[-0.93, 0, 0.04], [0, -1.22, 0], [0.05, 0, -0.88]]}, {"site": "F3", "mean": -1.07, "tensor": [[-0.94, 0, -0.19], [0, -1.23, 0], [-0.19, 0, -1.05]]}]}, "measured": ["Measured on Mg2CaF6 (phase not stated): refractive index 1.411 (at 589 nm, greatest principal value).", "Measured on Mg2CaF6 (phase not stated): refractive index 1.405 (at 589 nm, least principal value)."], "structure": {"cell": {"a": 9.929, "b": 3.816, "c": 7.023, "beta": 118.04}, "sites": [["Ca", "2a", 0, 0, 0], ["Mg", "4i", 0.1732, 0, 0.5976], ["F", "4i", 0.0158, 0, 0.69], ["F", "4i", 0.2926, 0, 0.4208], ["F", "4i", 0.3482, 0, 0.8833]], "relaxed_in": "r²SCAN", "starting_structure": "a calculated one from the Alexandria database"}, "ground_state": {"method": "r²SCAN", "program": "dft", "energy_above_hull_meV_per_atom": 41, "magnetic_order": "none"}, "run_times": {"this_property": ["HSE06 single point (9 atoms, 24 k-points): 6 s on 16 vCPUs (Intel Xeon).", "HSE06 DFPT permittivity and Born charges with their ground state (9 atoms, 24 k-points, further k-points of its own for the field's response): 13 s on 16 vCPUs (AMD EPYC).", "Together these used 5.1 vCPU-minutes."]}}